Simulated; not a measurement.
{"formula": "FePt8Ga2", "space_group": "C2/m", "property": "magnetic ground state among collinear orders", "method": {"name": "r²SCAN", "program": "dft", "known_error": "On metals of V to Ni other than oxides and halides in our tests, it told rightly whether a magnet has a net moment or is an antiferromagnet in 82 of 96, made strong magnets' net moments 14% too large on average, and gave moments to 13 of 22 that have no magnetic order. Its competing phases and elements may have used any of our builds. Put on one zero, their energies agreed within 0.13 meV per atom in nine of ten, but about one magnetic run in fifty ended in another state."}, "notes": ["The moments are spins alone, and a site's is that within a sphere whose radius is about 0.4 of its atom's shortest bond.", "A label such as Pt1 counts that element's sites, in the structure's order.", "The values with spin–orbit coupling rest on a further run, with no atom moved and the spins started along c. All the others leave it out.", "Moments that are too large can reverse the polarisation's sign, as they do in iron.", "r²SCAN puts the magnetic metals Cr, Fe and Co too low in energy beside many of their compounds, so one that has been made can seem unstable, most of all where that element is among its competing phases.", "In our tests r²SCAN made most magnetic metals' net moments too large, a few by over half. A weak moment can be several times too large, and even a large one may not be real."], "caution": "Some of these results are doubtful; see the notes after them.", "values": {"magnetic_order": "ferromagnetic", "kind_of_order_is_decided_in_this_method": true, "net_moment_μB_per_formula_unit": 4.16, "magnetisation_T": 0.29, "site_moments_μB": {"Fe": 3.47, "Pt1": 0.08, "Pt2": 0.14, "Pt3": 0.08, "Pt4": 0.15}, "spin_polarisation_at_fermi_level_percent": -16, "with_spin_orbit": {"sizes_of_spin_moments_μB": {"Fe": 3.46}, "net_spin_moment_μB_per_formula_unit": 4.02}, "without_it_on_the_same_k_points": {"sizes_of_spin_moments_μB": {"Fe": 3.48}, "net_spin_moment_μB_per_formula_unit": 4.21}, "list_of_orders": [{"order": "parallel spins", "energy_meV_per_magnetic_atom": 0}, {"order": "spins opposed in none of the Fe–Fe pairs at 4.00 Å, none at 6.18 Å and half at 7.28 Å", "energy_meV_per_magnetic_atom": 22}, {"order": "spins opposed in none of the Fe–Fe pairs at 4.00 Å, all at 6.18 Å and none at 7.28 Å", "energy_meV_per_magnetic_atom": 39}, {"order": "spins opposed in none of the Fe–Fe pairs at 4.00 Å, none at 6.18 Å and all at 7.28 Å", "energy_meV_per_magnetic_atom": 41}, {"order": "spins opposed in all of the Fe–Fe pairs at 4.00 Å, none at 6.18 Å and half at 7.28 Å", "energy_meV_per_magnetic_atom": 77}]}, "structure": {"cell": {"a": 14.001, "b": 4, "c": 6.181, "beta": 108.31}, "sites": [["Fe", "2a", 0, 0, 0], ["Pt", "4i", 0.0957, 0, 0.4573], ["Pt", "4i", 0.1757, 0, 0.9322], ["Pt", "4i", 0.3496, 0, 0.7825], ["Pt", "4i", 0.4577, 0, 0.2646], ["Ga", "4i", 0.2841, 0, 0.3443]], "relaxed_in": "r²SCAN", "starting_structure": "a calculated one from the Alexandria database"}, "ground_state": {"method": "r²SCAN", "program": "dft", "energy_above_hull_meV_per_atom": 87}, "notes_on_the_results": {"notes": ["By their coarse meshes of k-points, the list's energies can be several meV off.", "The polarisation is averaged over about 0.1 eV, and is negative since it favours the minority spin.", "This is the lowest state found from eight collinear starts. The list's distances and energies, per Fe, are from rougher runs with fewer k-points, on the structure relaxed from parallel spins. With the full k-points, and relaxed only where that promised a gain, the best other state of short period (spins opposed in none of the pairs at 4.00 Å, all at 6.18 Å and none at 7.28 Å) lies 44 meV per Fe higher. An order that turns over less often, as with two layers up and two down, or unevenly, as with one spin in four, lies closer to parallel spins, at +17.9 meV per Fe with the full k-points, but isn't counted as the best other state. The list leaves out further states, from +47 up."]}}